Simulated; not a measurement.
{"series": "Responses to fields and strains: ZrO2 with n Ca on cation sites and n W on cation sites, in a cell of 32 formula units, stress-free", "what_changes": "the number n", "about": "These values are gathered from the members' own records, and the series may have further members that aren't given here. A pair of members is compared in the methods that have both. The methods disagree on it if two put it in opposite orders, each by more than any stated margin, and it's otherwise too close to tell if one is within that margin. Signs are counted likewise. A percentage is null where the mean size is within the margin. Agreement between methods doesn't show that they're right.", "quantities": [{"quantity": "the polar phase's mean static permittivity", "methods_and_checks": ["DFT, for one domain at 0 K, from structures that the learned potential PET-MAD proposed. Each functional has its own relaxations. Against measurements, the static permittivity of stress-free cells in r²SCAN+rVV10 had errors of −31 to +145% (8 values) in HfO2 and its alloys and −11 to +27% (6 values) in ZrO2 and its alloys."], "members": [{"member": "n = 0 (Zr32O64)", "r²SCAN+rVV10": 25.0, "r²SCAN": 25.8, "PBEsol": 26.4, "LDA": 24.5, "HSE06": 24.8}, {"member": "n = 1 (Zr30CaWO64)", "r²SCAN+rVV10": 25.8, "r²SCAN": 27.0, "PBEsol": 27.1, "LDA": 25.1, "HSE06": 26.0}, {"member": "n = 2 (Zr28Ca2W2O64)", "r²SCAN+rVV10": 26.6, "r²SCAN": 27.9, "PBEsol": 27.9, "LDA": 25.7, "HSE06": 27.1}], "agreement": {"margin": 0.3, "all methods": {"on_each_member's_sign": {"agree": 3, "disagree": 0}, "on_each_pair's_order": {"agree": 3, "disagree": 0}}, "r²SCAN against r²SCAN+rVV10": {"on_each_member's_sign": {"agree": 3, "disagree": 0}, "on_each_pair's_order": {"agree": 3, "disagree": 0}, "mean_difference": 1.1, "mean_absolute_difference_as_percent_of_the_mean_size": 4.3, "mean_absolute_difference_in_changes_between_members_as_percent_of_their_mean_size": 31.2}, "PBEsol against r²SCAN+rVV10": {"on_each_member's_sign": {"agree": 3, "disagree": 0}, "on_each_pair's_order": {"agree": 3, "disagree": 0}, "mean_difference": 1.33, "mean_absolute_difference_as_percent_of_the_mean_size": 5.2, "mean_absolute_difference_in_changes_between_members_as_percent_of_their_mean_size": 6.3}, "LDA against r²SCAN+rVV10": {"on_each_member's_sign": {"agree": 3, "disagree": 0}, "on_each_pair's_order": {"agree": 3, "disagree": 0}, "mean_difference": -0.7, "mean_absolute_difference_as_percent_of_the_mean_size": 2.7, "mean_absolute_difference_in_changes_between_members_as_percent_of_their_mean_size": 25.0}, "HSE06 against r²SCAN+rVV10": {"on_each_member's_sign": {"agree": 3, "disagree": 0}, "on_each_pair's_order": {"agree": 3, "disagree": 0}, "mean_difference": 0.167, "mean_absolute_difference_as_percent_of_the_mean_size": 1.2, "mean_absolute_difference_in_changes_between_members_as_percent_of_their_mean_size": 43.7}}}, {"quantity": "the polar phase's e33, in C/m²", "methods_and_checks": ["DFT, for one domain at 0 K, from structures that the learned potential PET-MAD proposed. Each functional has its own relaxations. Signs are for an axis along the polarisation, as counted from the fluorite structure. This quantity wasn't checked against measurements in HfO2 or ZrO2."], "members": [{"member": "n = 0 (Zr32O64)", "r²SCAN+rVV10": -1.66, "r²SCAN": -1.48, "PBEsol": -1.56, "LDA": -1.78, "HSE06": -1.41}, {"member": "n = 1 (Zr30CaWO64)", "r²SCAN+rVV10": -1.76, "r²SCAN": -1.7, "PBEsol": -1.61, "LDA": -1.8, "HSE06": -1.66}, {"member": "n = 2 (Zr28Ca2W2O64)", "r²SCAN+rVV10": -1.82, "r²SCAN": -1.77, "PBEsol": -1.64, "LDA": -1.82, "HSE06": -1.73}], "agreement": {"margin": 0.015, "all methods": {"on_each_member's_sign": {"agree": 3, "disagree": 0}, "on_each_pair's_order": {"agree": 3, "disagree": 0}}, "r²SCAN against r²SCAN+rVV10": {"on_each_member's_sign": {"agree": 3, "disagree": 0}, "on_each_pair's_order": {"agree": 3, "disagree": 0}, "mean_difference": 0.0967, "mean_absolute_difference_as_percent_of_the_mean_size": 5.5, "mean_absolute_difference_in_changes_between_members_as_percent_of_their_mean_size": 81.2}, "PBEsol against r²SCAN+rVV10": {"on_each_member's_sign": {"agree": 3, "disagree": 0}, "on_each_pair's_order": {"agree": 3, "disagree": 0}, "mean_difference": 0.143, "mean_absolute_difference_as_percent_of_the_mean_size": 8.2, "mean_absolute_difference_in_changes_between_members_as_percent_of_their_mean_size": 50.0}, "LDA against r²SCAN+rVV10": {"on_each_member's_sign": {"agree": 3, "disagree": 0}, "on_each_pair's_order": {"agree": 3, "disagree": 0}, "mean_difference": -0.0533, "mean_absolute_difference_as_percent_of_the_mean_size": 3.1, "mean_absolute_difference_in_changes_between_members_as_percent_of_their_mean_size": 75.0}, "HSE06 against r²SCAN+rVV10": {"on_each_member's_sign": {"agree": 3, "disagree": 0}, "on_each_pair's_order": {"agree": 3, "disagree": 0}, "mean_difference": 0.147, "mean_absolute_difference_as_percent_of_the_mean_size": 8.4, "mean_absolute_difference_in_changes_between_members_as_percent_of_their_mean_size": 100.0}}}, {"quantity": "the polar phase's d33 with its plane clamped, in pm/V", "methods_and_checks": ["DFT, for one domain at 0 K, from structures that the learned potential PET-MAD proposed. Each functional has its own relaxations. Signs are for an axis along the polarisation, as counted from the fluorite structure. This quantity wasn't checked against measurements in HfO2 or ZrO2."], "members": [{"member": "n = 0 (Zr32O64)", "r²SCAN+rVV10": -4.43, "r²SCAN": -3.9, "PBEsol": -4.29, "LDA": -4.76, "HSE06": -3.56}, {"member": "n = 1 (Zr30CaWO64)", "r²SCAN+rVV10": -4.89, "r²SCAN": -4.69, "PBEsol": -4.62, "LDA": -5.0, "HSE06": -4.42}, {"member": "n = 2 (Zr28Ca2W2O64)", "r²SCAN+rVV10": -5.23, "r²SCAN": -5.07, "PBEsol": -4.85, "LDA": -5.21, "HSE06": -4.81}], "agreement": {"margin": 0.05, "all methods": {"on_each_member's_sign": {"agree": 3, "disagree": 0}, "on_each_pair's_order": {"agree": 3, "disagree": 0}}, "r²SCAN against r²SCAN+rVV10": {"on_each_member's_sign": {"agree": 3, "disagree": 0}, "on_each_pair's_order": {"agree": 3, "disagree": 0}, "mean_difference": 0.297, "mean_absolute_difference_as_percent_of_the_mean_size": 6.1, "mean_absolute_difference_in_changes_between_members_as_percent_of_their_mean_size": 46.2}, "PBEsol against r²SCAN+rVV10": {"on_each_member's_sign": {"agree": 3, "disagree": 0}, "on_each_pair's_order": {"agree": 3, "disagree": 0}, "mean_difference": 0.263, "mean_absolute_difference_as_percent_of_the_mean_size": 5.4, "mean_absolute_difference_in_changes_between_members_as_percent_of_their_mean_size": 30.0}, "LDA against r²SCAN+rVV10": {"on_each_member's_sign": {"agree": 3, "disagree": 0}, "on_each_pair's_order": {"agree": 3, "disagree": 0}, "mean_difference": -0.14, "mean_absolute_difference_as_percent_of_the_mean_size": 3.2, "mean_absolute_difference_in_changes_between_members_as_percent_of_their_mean_size": 43.8}, "HSE06 against r²SCAN+rVV10": {"on_each_member's_sign": {"agree": 3, "disagree": 0}, "on_each_pair's_order": {"agree": 3, "disagree": 0}, "mean_difference": 0.587, "mean_absolute_difference_as_percent_of_the_mean_size": 12.1, "mean_absolute_difference_in_changes_between_members_as_percent_of_their_mean_size": 56.2}}}, {"quantity": "the tetragonal phase's mean static permittivity", "methods_and_checks": ["DFT, for one domain at 0 K, from structures that the learned potential PET-MAD proposed. Each functional has its own relaxations. Against measurements, the static permittivity of stress-free cells in r²SCAN+rVV10 had errors of −31 to +145% (8 values) in HfO2 and its alloys and −11 to +27% (6 values) in ZrO2 and its alloys."], "members": [{"member": "n = 0 (Zr32O64)", "r²SCAN+rVV10": 48.7, "r²SCAN": 56.8, "PBEsol": 51.5, "LDA": 40.2, "HSE06": 52.3}, {"member": "n = 1 (Zr30CaWO64)", "r²SCAN+rVV10": 46.3, "r²SCAN": 56.7, "PBEsol": 47.4, "LDA": 39.5, "HSE06": 58.8}, {"member": "n = 2 (Zr28Ca2W2O64)", "note": "In r²SCAN and HSE06 the tetragonal cell has distorted with the cell's own period, and only 68 to 71% of the Hf and Zr that could have eight bonds keep them. That can halve its permittivity. The other methods are in a less distorted form.", "r²SCAN+rVV10": 44.7, "r²SCAN": 44.1, "PBEsol": 44.8, "LDA": 36.1, "HSE06": 44.0}], "agreement": {"margin": 0.4, "all methods": {"on_each_member's_sign": {"agree": 3, "disagree": 0}, "on_each_pair's_order": {"agree": 2, "disagree": 1}}, "r²SCAN against r²SCAN+rVV10": {"on_each_member's_sign": {"agree": 3, "disagree": 0}, "on_each_pair's_order": {"agree": 2, "disagree": 0, "too_close_to_tell": 1}, "mean_difference": 5.97, "mean_absolute_difference_as_percent_of_the_mean_size": 13.7, "mean_absolute_difference_in_changes_between_members_as_percent_of_their_mean_size": 275.0}, "PBEsol against r²SCAN+rVV10": {"on_each_member's_sign": {"agree": 3, "disagree": 0}, "on_each_pair's_order": {"agree": 3, "disagree": 0}, "mean_difference": 1.33, "mean_absolute_difference_as_percent_of_the_mean_size": 2.9, "mean_absolute_difference_in_changes_between_members_as_percent_of_their_mean_size": 67.5}, "LDA against r²SCAN+rVV10": {"on_each_member's_sign": {"agree": 3, "disagree": 0}, "on_each_pair's_order": {"agree": 3, "disagree": 0}, "mean_difference": -7.97, "mean_absolute_difference_as_percent_of_the_mean_size": 17.1, "mean_absolute_difference_in_changes_between_members_as_percent_of_their_mean_size": 45.0}, "HSE06 against r²SCAN+rVV10": {"on_each_member's_sign": {"agree": 3, "disagree": 0}, "on_each_pair's_order": {"agree": 2, "disagree": 1}, "mean_difference": 5.13, "mean_absolute_difference_as_percent_of_the_mean_size": 12.0, "mean_absolute_difference_in_changes_between_members_as_percent_of_their_mean_size": 330.0}}}, {"quantity": "the monoclinic phase's mean static permittivity", "methods_and_checks": ["DFT, for one domain at 0 K, from structures that the learned potential PET-MAD proposed. Each functional has its own relaxations. Against measurements, the static permittivity of stress-free cells in r²SCAN+rVV10 had errors of −31 to +145% (8 values) in HfO2 and its alloys and −11 to +27% (6 values) in ZrO2 and its alloys."], "members": [{"member": "n = 0 (Zr32O64)", "r²SCAN+rVV10": 19.8, "r²SCAN": 20.1, "PBEsol": 20.6, "LDA": 19.5, "HSE06": 19.2}, {"member": "n = 1 (Zr30CaWO64)", "r²SCAN+rVV10": 20.3, "r²SCAN": 20.7, "PBEsol": 21.2, "LDA": 20.0, "HSE06": 19.9}, {"member": "n = 2 (Zr28Ca2W2O64)", "r²SCAN+rVV10": 20.9, "r²SCAN": 21.5, "PBEsol": 21.9, "LDA": 20.4, "HSE06": 20.8}], "agreement": {"margin": 0.2, "all methods": {"on_each_member's_sign": {"agree": 3, "disagree": 0}, "on_each_pair's_order": {"agree": 3, "disagree": 0}}, "r²SCAN against r²SCAN+rVV10": {"on_each_member's_sign": {"agree": 3, "disagree": 0}, "on_each_pair's_order": {"agree": 3, "disagree": 0}, "mean_difference": 0.433, "mean_absolute_difference_as_percent_of_the_mean_size": 2.1, "mean_absolute_difference_in_changes_between_members_as_percent_of_their_mean_size": 27.3}, "PBEsol against r²SCAN+rVV10": {"on_each_member's_sign": {"agree": 3, "disagree": 0}, "on_each_pair's_order": {"agree": 3, "disagree": 0}, "mean_difference": 0.9, "mean_absolute_difference_as_percent_of_the_mean_size": 4.4, "mean_absolute_difference_in_changes_between_members_as_percent_of_their_mean_size": 18.2}, "LDA against r²SCAN+rVV10": {"on_each_member's_sign": {"agree": 3, "disagree": 0}, "on_each_pair's_order": {"agree": 3, "disagree": 0}, "mean_difference": -0.367, "mean_absolute_difference_as_percent_of_the_mean_size": 1.8, "mean_absolute_difference_in_changes_between_members_as_percent_of_their_mean_size": 18.2}, "HSE06 against r²SCAN+rVV10": {"on_each_member's_sign": {"agree": 3, "disagree": 0}, "on_each_pair's_order": {"agree": 3, "disagree": 0}, "mean_difference": -0.367, "mean_absolute_difference_as_percent_of_the_mean_size": 1.8, "mean_absolute_difference_in_changes_between_members_as_percent_of_their_mean_size": 45.5}}}]}